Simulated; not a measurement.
{"formula": "BaPtF6", "space_group": "R-3", "property": "refractive index and optical absorption", "method": {"name": "r²SCAN by independent particles, moved to HSE06's gap, without excitons, local fields, phonons or spin–orbit coupling", "program": "dft", "known_error": "In our tests on 54 crystals with direct gaps over 1.2 eV, it missed the refractive index measured below the gap by 3% on average, while Abbe numbers were about a quarter too high, and absorption near the edge was often only half the measured."}, "notes": ["If p, d or f levels of Pt form a band edge, spin–orbit coupling mixes them, which can brighten a weak or forbidden transition, though not one that parity forbids.", "If this gap lies between the filled and the empty d levels of Pt, excitations within that shell can absorb light far below it.", "The onsets share the error of HSE06's gap. We have no test on such crystals, and in our tests on nine compounds of Pd, Pt or Ir without moments, none an oxide, fluoride or chloride, HSE06 missed the measured gap by 0.3 eV on average, either way.", "Coordinates of k are in the reciprocal axes of the conventional cell.", "The remaining notes are on the crystal's structure and ground state.", "In our tests on compounds of Rh, Ir, Pd, Pt or Au with oxygen or a halogen, the gap in r²SCAN was typically 30 to 50% narrower than HSE06's, which may itself be too wide.", "With spin–orbit coupling a gap in r²SCAN is usually too narrow, so it needn't be nearer the real one than the gap without."], "caution": "Some of these results are doubtful; see the notes after them.", "structure": {"cell": {"a": 7.376, "c": 7.245}, "sites": [["Ba", "3a", 0, 0, 0], ["Pt", "3b", 0, 0, 0.5], ["F", "18f", 0.0651, 0.231, 0.6673]], "relaxed_in": "r²SCAN", "starting_structure": "a calculated one, made by putting other elements into a structure from the Materials Project or the Crystallography Open Database and relaxing it with the learned potential PET-OMat"}, "values": {"refractive_index_at_long_wavelengths": 1.67, "electronic_permittivity": 2.8, "refractive_index_at_589_nm": 1.69, "refractive_index_at_589_nm_by_polarisation": {"across c": 1.67, "along c": 1.73}, "birefringence_at_long_wavelengths": 0.053, "birefringence_at_589_nm": 0.056, "abbe_number": 51, "onset_of_direct_absorption_at_1_per_μm_eV": 5.03, "onset_above_band_gap_eV": 0.11, "onset_of_direct_absorption_at_10_per_μm_eV": 7.12, "direct_absorption_at_589_nm_per_μm": 0, "efficiency_of_an_ideal_solar_cell_0.5_μm_thick_by_direct_absorption_percent": 0.0}, "ground_state": {"method": "r²SCAN", "program": "dft", "energy_above_hull_meV_per_atom": 0, "magnetic_order": "none"}, "notes_on_the_results": {"notes": ["Every transition is moved up by 1.69 eV, which makes the least direct gap 4.95 eV, as in HSE06. The band gap in HSE06 is 4.92 eV, and without phonons nothing is absorbed between the two.", "The transition across r²SCAN's least direct gap, at the zone-boundary point k = (0.5, 0.5, 0), is forbidden or nearly so: its Kane energy 2|p|²/m is under 0.01 eV. The first transition at that point whose mean Kane energy is 1 eV or more lies 2.80 eV higher.", "The polarisations' onsets lie close together: their spread, from where one reaches 1 per μm to where all do, is 0.01 eV.", "Up to 12 eV, the mean ε₂, smoothed by 0.1 eV, has peaks of 0.44 at 5.2 eV, 3.9 at 7.9 eV, 7.3 at 9.1 eV and 0.40 at 10.1 eV.", "Spin–orbit coupling, which is left out, narrows the least direct gap by 0.20 eV, and may move the onsets by as much."]}, "run_times": {"this_property": ["HSE06 single point with band energies (8 atoms, 54 k-points, bands at 2 k-points): 30 s on 16 vCPUs (Intel Xeon).", "r²SCAN single point with independent-particle optics (8 atoms, 160 k-points, 70 bands, k·p interpolation between the k-points): 23 s on 4 vCPUs (AMD EPYC).", "r²SCAN single point with independent-particle optics (8 atoms, 160 k-points, 1 k-point for the optics, 24 empty bands): 8 s on 4 vCPUs (AMD EPYC).", "Together these used 10 vCPU-minutes."]}}